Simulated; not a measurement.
{"formula": "Cs2GeS3", "space_group": "C2/m", "property": "band gap", "method": {"name": "HSE06, without phonons or spin–orbit coupling, but for the values that name the coupling", "program": "dft", "known_error": "In our tests on 150 semiconductors to which it gave 1 to 4 eV, HSE06 missed the measured gap by 0.3 eV on average, and was up to about 1 eV too narrow in ionic ones."}, "notes": ["Coordinates of k are in the reciprocal axes of the conventional cell."], "values": {"band_gap_eV": 3.55, "gap_type": "indirect", "valence_top_at": "Γ", "conduction_bottom_at": "zone-boundary point k = (1, 0, −0.5)", "least_direct_gap_eV": 3.65, "least_direct_gap_at": "zone-boundary point k = (1, 0, −0.5)", "band_gap_with_spin_orbit_eV": 3.55}, "structure": {"cell": {"a": 13.687, "b": 7.159, "c": 9.911, "beta": 124.47}, "sites": [["Cs", "4i", 0.0798, 0, 0.3576], ["Cs", "4i", 0.2997, 0, 0.1835], ["Ge", "4i", 0.3847, 0, 0.819], ["S", "4g", 0, 0.2659, 0], ["S", "4i", 0.2111, 0, 0.7753], ["S", "4i", 0.3912, 0, 0.6065]], "relaxed_in": "r²SCAN+rVV10", "starting_structure": "a calculated one, made by putting other elements into a structure from the Materials Project or the Crystallography Open Database and relaxing it with the learned potential PET-OMat"}, "ground_state": {"method": "r²SCAN+rVV10", "program": "dft", "energy_above_hull_meV_per_atom": 0, "band_gap_eV": 2.81, "magnetic_order": "none"}, "notes_on_the_results": {"notes": ["Spin–orbit coupling doesn't change the gap in r²SCAN on this structure, and so is taken not to change HSE06's."]}, "run_times": {"this_property": ["HSE06 single point with band energies (12 atoms, 30 k-points, bands at 5 k-points): 30 s on 16 vCPUs (Intel Xeon).", "r²SCAN single point, 2 runs (12 atoms): 9 s (30 k-points) and 45 s (108 k-points) on 4 vCPUs.", "r²SCAN single point with band energies (12 atoms, 30 k-points, bands at 73 k-points): 12 s on 16 vCPUs (AMD EPYC).", "r²SCAN single point with band energies (12 atoms, 30 k-points, bands at 36 k-points): 32 s on 4 vCPUs (Intel Xeon).", "r²SCAN+SOC single point with band energies (12 atoms, 30 k-points, with a search for the band edges over many further k-points): 17 s on 16 vCPUs (AMD EPYC).", "Together these used 21 vCPU-minutes.", "Of these, the runs added for a study of the band edges with spin–orbit coupling (methods run: r²SCAN, r²SCAN+SOC) used 13 vCPU-minutes.", "A calculation may also rest on runs that weren't added for it."]}}